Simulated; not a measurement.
{"formula": "Tl2Y2UTe6", "space_group": "C2/m", "property": "band gap", "method": {"name": "HSE06, without phonons or spin–orbit coupling", "program": "dft", "known_error": "We have no test on such magnets, and in our tests on four magnetic dioxides of actinides HSE06 missed the measured gap by 0.3 eV on average."}, "notes": ["Whether the gap is direct is judged in the zone of the magnetic cell, which is twice as large as the crystal's primitive cell and folds its bands.", "Spin–orbit coupling, which is left out, splits a partly filled f shell, and may change this gap markedly.", "The remaining notes are on the crystal's structure and ground state.", "A partly filled 5f shell has several states in r²SCAN, and a calculation can end in one that is up to 0.1 eV per atom above the lowest, with another gap and another ranking of the magnetic orders.", "The ground state's moments on uranium are the spins alone, without the orbital moments that spin–orbit coupling brings. The real moments on uranium, and their order, may be quite different, or they may vanish.", "r²SCAN+rVV10 can choose the wrong magnetic order, or give one to a crystal that really has none."], "caution": "The crystal's structure or ground state is in some doubt; see the notes after the results.", "structure": {"cell": {"a": 7.58, "b": 13.216, "c": 8.473, "beta": 107.76}, "sites": [["Tl", "4g", 0, 0.1661, 0], ["Y", "4h", 0, 0.3315, 0.5], ["U", "2c", 0, 0, 0.5], ["Te", "4i", 0.2606, 0, 0.284], ["Te", "8j", 0.2402, 0.1649, 0.7175]], "relaxed_in": "r²SCAN+rVV10", "starting_structure": "a calculated one from the Alexandria database"}, "values": {"band_gap_eV": 1.4, "gap_type": "indirect", "least_direct_gap_eV": 1.47, "band_gap_with_spin_orbit_eV": null}, "ground_state": {"method": "r²SCAN+rVV10", "program": "dft", "energy_above_hull_meV_per_atom": 40, "band_gap_eV": 0.7, "band_gap_with_spin_orbit_eV": 0.53, "magnetic_order": "antiferromagnetic"}, "notes_on_the_results": {"notes": ["HSE06 with spin–orbit coupling isn't set up here for magnets. The change that the coupling makes in r²SCAN+rVV10 would leave a gap of 1.23 eV, but what it does to this partly filled shell there needn't hold in HSE06.", "The remaining notes are on the crystal's structure and ground state.", "In its magnetic order, a distortion strains the crystal by up to 0.4%, which is averaged out in the structure that is given.", "The ground state's band edges weren't searched for again with spin–orbit coupling, so its gap with that may be too wide."]}, "run_times": {"this_property": ["HSE06 single point with band energies, 2 runs (22 atoms, 12 k-points, bands at 9 k-points, spin-polarised): 71 min to 2.4 h each on 32 vCPUs (Intel Xeon).", "PBEsol+U single point, 2 runs (22 atoms, 4 k-points, spin-polarised): 23 s to 11 min each on 4 vCPUs (Intel Xeon).", "PBEsol+U search for the lowest filling of the orbitals (22 atoms, 4 k-points, spin-polarised, light settings): 8.7 min on 4 vCPUs (Intel Xeon).", "Together these used 115 vCPU-hours."]}}